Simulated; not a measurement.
{"formula": "Ag2TeO3", "space_group": "P2_1/c", "property": "point defect", "of": {"defect": "Te vacancy"}, "method": {"name": "HSE06 supercell at one k-point, with the atoms held where r²SCAN left them after a search in PBEsol, and corrected for its size", "program": "VASP 6.6.1, with our DFT code for the band gap and the permittivities, and pydefect 0.10.1 for the correction"}, "notes": ["Charges from +2 to −4 were calculated, in a supercell of 96 atoms whose images lie 11.8 Å apart. There, at one mean-value k-point, away from Γ, VASP relaxed 43 defect structures with PBEsol, and then, with r²SCAN, the best at each charge that the defect held. A relaxation stops, often at its first step in the second functional, once it is predicted to gain under 4 meV more in the first or 8 meV in the second, and that gain is counted. One that runs out of steps may have up to 50 meV left. The size correction (after Kumagai and Oba) uses a static permittivity of 10.0 to 13.6 by axis.", "The remaining notes are on the crystal's structure and ground state.", "r²SCAN puts Cu's and Ag's filled d levels too high, so such a compound's gap is typically 0.8 to 1.5 eV too narrow, and can close."], "caution": "Some of these results are doubtful; see the notes after them.", "values": {"stable_charges": null, "transition_levels": null}, "structure": {"cell": {"a": 4.912, "b": 10.467, "c": 7.149, "beta": 93.43}, "sites": [["Ag", "4e", 0.2635, 0.0737, 0.3861], ["Ag", "4e", 0.2625, 0.7521, 0.8867], ["Te", "4e", 0.2427, 0.0978, 0.8642], ["O", "4e", 0.1409, 0.611, 0.6277], ["O", "4e", 0.2424, 0.531, 0.1799], ["O", "4e", 0.2753, 0.2377, 0.6997]], "relaxed_in": "r²SCAN", "starting_structure": "a measured one from the Crystallography Open Database"}, "ground_state": {"method": "r²SCAN", "program": "our DFT code", "energy_above_hull_meV_per_atom": 32, "magnetic_order": "none"}, "notes_on_the_results": {"notes": ["VASP then ran HSE06 on eight of the defect's structures and on the perfect cell, with the atoms held. Those are the states that were stable in r²SCAN or might become so, and the hybrid hasn't tested any other charge. The valence-band top is the perfect cell's highest level, moved by r²SCAN's step from its k-point to the true top, and the gap of 3.1 eV is HSE06's by our DFT code. These values leave out spin–orbit coupling, which narrows the ground state's gap by 0.03 eV.", "Its levels in HSE06 aren't settled, since not every run finished soundly.", "Counting from the valence-band top, the study from r²SCAN's energies, in the same gap, has (+1/0) at 0.70 eV; (0/−1) at 1.22 eV; (−1/−2) at 1.42 eV; (−2/−3) at 1.69 eV; (−3/−4) at 2.08 eV. Not all of that study's levels are settled.", "These further numbers aren't settled. By HSE06's own states, at +1, 0, −1, −2, −3 and −4, (+1/0) lies 1.08 eV above the valence-band top, (0/−3) lies 1.55 eV above the valence-band top and (−3/−4) lies 1.29 eV below the conduction-band bottom."], "on_the_method": {"known_error": "This sort of defect wasn't checked systematically, but donors' levels deeper than 0.1 eV were 0.3 eV from measured ones on average, and anion vacancies' 0.5 eV."}}, "run_times": {"this_property": ["Our DFT code, r²SCAN single point (24 atoms, 36 k-points): 12 s on 4 vCPUs (AMD EPYC 9R45).", "Our DFT code, HSE06 single point with band energies (24 atoms, 45 k-points, bands at 1 k-point): 5.6 min on 16 vCPUs (AMD EPYC).", "Our DFT code, r²SCAN single point with band energies (24 atoms, 72 k-points, bands at 4 k-points): 14 s on 16 vCPUs (AMD EPYC).", "Our DFT code, r²SCAN DFPT Γ-point phonons, permittivity and Born charges with their ground state (24 atoms, 48 k-points, further k-points of its own for the field's response): 2.0 min on 16 vCPUs (Intel Xeon).", "pydefect, finite-size charge corrections, 55 runs: 2 to 5 s each on 4 vCPUs, summing to 2.3 min.", "Its runs, timed or not, include those on the perfect crystal, and the semilocal search for the defect's structures."]}}